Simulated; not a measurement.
{"formula": "PdGeTe4", "space_group": "P2/m", "property": "band gap", "method": {"name": "HSE06, without phonons or spin–orbit coupling, but for the values that name the coupling", "program": "dft", "known_error": "In our tests HSE06 closed several narrow gaps, of up to 0.3 eV, and an optical one of 0.75 eV. A zero can also be false where the real crystal has a lower symmetry."}, "notes": ["The calculation keeps the crystal's symmetry, so it could miss a gap that needs orbitals or charges to order, or atoms to pair."], "values": {"band_gap_eV": 0.0, "band_gap_with_spin_orbit_eV": 0.0}, "structure": {"cell": {"a": 5.333, "b": 4.09, "c": 7.023, "beta": 90.07}, "sites": [["Pd", "1a", 0, 0, 0], ["Ge", "1f", 0, 0.5, 0.5], ["Te", "2m", 0.2886, 0, 0.6815], ["Te", "2n", 0.2742, 0.5, 0.1539]], "relaxed_in": "r²SCAN+rVV10", "starting_structure": "a calculated one from the Alexandria database"}, "ground_state": {"method": "r²SCAN+rVV10", "program": "dft", "energy_above_hull_meV_per_atom": 23, "band_gap_eV": 0.0, "band_gap_with_spin_orbit_eV": 0.0, "magnetic_order": "none"}, "notes_on_the_results": {"notes": ["When HSE06 is made self-consistent with spin–orbit coupling, there is still no gap."]}, "run_times": {"this_property": ["HSE06 single point with band energies (6 atoms, 96 k-points, bands at 12 k-points): 23 s on 16 vCPUs (AMD EPYC).", "HSE06 single point (6 atoms, 96 k-points): 18 s on 16 vCPUs (AMD EPYC).", "r²SCAN+SOC single point with band energies (6 atoms, 160 k-points, with a search for the band edges over many further k-points): 11 s on 16 vCPUs (AMD EPYC).", "HSE06+SOC single point with band energies (6 atoms, 96 k-points, bands at 4 k-points): 2.9 min on 16 vCPUs (AMD EPYC).", "r²SCAN single point, 2 runs (6 atoms): 7 s (72 k-points) and 26 s (560 k-points) on 4 vCPUs (AMD EPYC).", "r²SCAN single point with band energies (6 atoms, 280 k-points, bands at 393 k-points): 12 s on 16 vCPUs (AMD EPYC).", "Together these used 66 vCPU-minutes."]}}